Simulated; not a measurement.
{"material": "BeAu on AlN(0001)", "family": "contacts to nitride semiconductors", "design": {"semiconductor": "AlN", "face": "(0001)", "contact": "BeAu"}, "name": "BeAu on AlN(0001)", "semiconductor": "AlN", "semiconductor_face": "(0001)", "contact": "BeAu", "contact_structure": "relaxed from COD 1510595", "contact_space_group": "P2_13", "spin": "none, so any magnetic order is left out", "terminating_element": null, "segregated_element": null, "method": "Periodic cells of alternating semiconductor and contact, each with two interfaces and its own orientation of the contact, which takes the strain. The learned potential PET-MAD chose each cell's endings and arrangement. Our DFT code then relaxed all but the semiconductor's middle in r²SCAN (PAW, 480 eV). A barrier joins r²SCAN's Fermi level to the bulk's HSE06 band edges through the electrostatic potential in that middle, with spin–orbit coupling in the valence edge. It is the named face's, and the interface energy is the mean of that face's and the opposite one's. The interface energy is against the bulk semiconductor and the strained contact, whose strain energy is the learned potential's, at the chemical potentials given, which are in the middle of any range that is left free, and against the pure element for any added atoms. That with no reservoir has each cell at the potentials that favour it least, of those that the two crystals allow. A relaxation has settled once its forces are under 0.12 eV/Å and the next step promises under 0.03 eV, or once they are under 0.35 eV/Å and two steps have gained under 0.03 eV.", "check_against_measurements": {"summary": "This method failed its comparison with measurements on such contacts. Against published electron barriers of 13 contacts on GaN and AlN, it was 1.16 eV off (root mean square), though studies of n-type and p-type layers differ by more than that among themselves. Within one study, the difference between two contacts was 1.00 eV off, which is worse than the 0.42 eV of predicting none. AlGaN₂, BN, most compounds and interface energies are unchecked. That comparison came before the search was made to favour stoichiometric faces, and a rerun of most of its cases was still worse than predicting none. The calculated gaps of GaN and AlN are 3.15 and 5.61 eV, against a measured 3.43 (Liu et al., MRS Proceedings) and 6.02 (Physical Review B 82, 075208, 2010). So these values are this method's, and aren't known to be a real contact's.", "properties": {}}, "notes": ["with one cell, the barrier is that of the arrangement found, and another search could give a different one", "on this polar face the barrier is rough, as the potential's slope in the semiconductor's middle is followed in a straight line to the face", "every interface is clean and at 0 K; the search lets the outer 3 to 4 Å of each crystal mix, which for a reactive metal can take up most or all of the contact, as that may be only 11 Å thick", "the search is short and can miss the lowest arrangement, and the barriers have no image lowering or band bending", "the k-mesh is shifted to leave out the zone's centre, so states at a band's very edge aren't sampled; a negative barrier means that the Fermi level lies in the band, and its size is rough", "VASP supplied the band edges' small steps from the k-mesh to the true extrema, and the spin–orbit shift", "in choosing the cells, any more or less N than a stoichiometric face has was priced at whichever end of the semiconductor's range of chemical potentials favours it least", "the search could add or remove outer atoms, so the element that meets the contact needn't be the one that usually ends this face"], "electron_barrier_eV": 2.98, "hole_barrier_eV": 2.63, "hse06_band_gap_eV": 5.61, "interface_energy_J_per_m2": 0.86, "interface_energy_with_no_reservoir_J_per_m2": 0.86, "values_are": "means over the cells", "cells_without_a_result": 0, "barrier_standard_error_eV": 0.27, "barrier_standard_error_is": "from the 0.27 eV by which such a contact's cells usually scatter", "chemical_potentials_against_the_elements_eV": {"Al": -1.63, "N": -1.63, "Be": -0.13, "Au": -0.13}, "cells": [{"contact_face": "(111)", "contact_strains_percent": [-6.3, -6.3], "area_angstrom2": 33.4, "formula": "Al36Au20Be20N36", "electron_barrier_eV": 2.98, "hole_barrier_eV": 2.63, "interface_energy_J_per_m2": 0.86, "rough_electron_barrier_at_the_opposite_face_eV": 2.63, "k_mesh": [6, 6, 1], "largest_force_eV_per_angstrom": 0.013, "relaxation_settled": true, "thickest_mixed_layer_angstrom": 0.0, "contact_atoms": 40, "contact_atoms_over_3.6_angstrom_from_the_semiconductors": 31, "structure_from_the_learned_potential": {"lattice_angstrom": [[6.212, 0.0, 0.0], [-3.106, 5.38, 0.0], [-0.011, 0.015, 38.355]], "species": ["Be", "Be", "Be", "Au", "Au", "Au", "Au", "Be", "Be", "Be", "Be", "N", "N", "N", "N", "Al", "Al", "Al", "Al", "N", "N", "N", "N", "Al", "Al", "Al", "Al", "N", "N", "N", "N", "Al", "Al", "Al", "Al", "N", "N", "N", "N", "Al", "Al", "Al", "Al", "N", "N", "N", "N", "Al", "Al", "Al", "Al", "N", "N", "N", "N", "Al", "Al", "Al", "Al", "N", "N", "N", "N", "Al", "Al", "Al", "Al", "N", "N", "N", "N", "Al", "Al", "Al", "Al", "N", "N", "N", "N", "Al", "Al", "Al", "Al", "Au", "Au", "Au", "Au", "Be", "Be", "Be", "Be", "Au", "Au", "Au", "Be", "Au", "Be", "Be", "Be", "Au", "Au", "Au", "Be", "Au", "Be", "Be", "Be", "Au", "Au", "Au", "Be", "Au"], "cartesian_positions_angstrom": [[-0.922, 2.467, -15.114], [1.423, 3.35, -15.108], [-0.503, 4.939, -15.108], [4.631, 0.735, -13.485], [1.43, 0.997, -13.482], [3.255, 3.638, -13.479], [-0.004, 3.582, -13.227], [0.001, -0.004, -11.906], [3.008, 0.13, -11.86], [4.592, 2.53, -11.86], [1.72, 2.705, -11.86], [6.212, -0.002, -10.288], [3.081, 0.013, -10.259], [4.658, 2.659, -10.259], [1.577, 2.702, -10.26], [-1.564, 4.466, -9.677], [1.544, 4.498, -9.676], [0.018, 1.79, -9.677], [3.105, 1.791, -9.624], [-1.557, 4.476, -7.789], [1.55, 4.487, -7.788], [0.006, 1.792, -7.789], [3.106, 1.792, -7.757], [6.212, -0.001, -7.17], [-0.005, 5.374, -7.165], [1.55, 2.694, -7.164], [-1.547, 2.687, -7.164], [-0.0, -0.001, -5.281], [-1.551, 2.689, -5.278], [3.105, -0.003, -5.279], [1.552, 2.69, -5.279], [1.552, 4.482, -4.672], [3.106, 1.792, -4.675], [-1.553, 4.482, -4.672], [0.0, 1.792, -4.672], [1.553, 4.483, -2.781], [3.106, 1.793, -2.781], [-1.553, 4.483, -2.781], [0.0, 1.793, -2.781], [0.0, 0.0, -2.193], [-1.553, 2.69, -2.193], [3.106, 0.0, -2.193], [1.553, 2.69, -2.193], [0.0, 0.0, -0.294], [-1.553, 2.69, -0.294], [3.106, 0.0, -0.294], [1.553, 2.69, -0.294], [1.553, 4.483, 0.294], [3.106, 1.793, 0.294], [-1.553, 4.483, 0.294], [0.0, 1.793, 0.294], [1.553, 4.483, 2.193], [3.106, 1.793, 2.193], [-1.553, 4.483, 2.193], [0.0, 1.793, 2.193], [0.0, 0.0, 2.781], [-1.553, 2.69, 2.781], [3.106, 0.0, 2.781], [1.553, 2.69, 2.781], [0.0, 0.0, 4.691], [-1.554, 2.69, 4.687], [3.106, 0.001, 4.686], [1.554, 2.689, 4.687], [1.55, 4.482, 5.264], [3.106, 1.793, 5.269], [-1.55, 4.482, 5.264], [-0.0, 1.797, 5.264], [-1.547, 4.482, 7.175], [1.549, 4.48, 7.175], [-0.0, 1.8, 7.175], [3.106, 1.794, 7.189], [0.0, 0.002, 7.717], [-1.552, 2.693, 7.753], [0.002, 5.379, 7.754], [1.552, 2.69, 7.754], [6.211, 0.0, 9.61], [-1.553, 2.696, 9.691], [0.004, 5.376, 9.693], [1.549, 2.687, 9.693], [-0.009, 1.762, 10.27], [-1.578, 4.505, 10.271], [1.583, 4.491, 10.272], [3.106, 1.792, 10.318], [4.68, 0.819, 12.562], [1.425, 0.905, 12.563], [3.123, 3.697, 12.562], [-0.05, 3.576, 12.658], [3.082, 1.81, 14.148], [-0.581, 4.949, 14.5], [1.425, 3.426, 14.494], [-0.908, 2.434, 14.529], [1.068, 1.237, 15.43], [3.594, 3.851, 15.429], [4.596, 0.345, 15.435], [3.09, 1.812, 16.552], [-0.021, 3.608, 16.554], [-0.573, 1.357, 17.429], [-1.686, 5.211, 17.435], [2.207, 4.247, 17.437], [4.154, 3.039, 18.461], [1.493, 2.122, 18.458], [3.618, 0.276, 18.464], [-0.018, 3.607, 19.537], [6.196, 0.021, 19.461], [2.502, 3.138, 20.435], [4.536, 1.662, 20.442], [2.24, 0.632, 20.446], [1.117, 4.871, 21.422], [-1.679, 3.95, 21.426], [0.519, 2.002, 21.415], [6.204, 0.029, 22.819], [3.089, 1.81, 22.582]]}, "structure_relaxed_in_r2scan": {"lattice_angstrom": [[6.212, 0.0, 0.0], [-3.106, 5.38, 0.0], [-0.003, 0.027, 38.452]], "species": ["Be", "Be", "Be", "Au", "Au", "Au", "Au", "Be", "Be", "Be", "Be", "N", "N", "N", "N", "Al", "Al", "Al", "Al", "N", "N", "N", "N", "Al", "Al", "Al", "Al", "N", "N", "N", "N", "Al", "Al", "Al", "Al", "N", "N", "N", "N", "Al", "Al", "Al", "Al", "N", "N", "N", "N", "Al", "Al", "Al", "Al", "N", "N", "N", "N", "Al", "Al", "Al", "Al", "N", "N", "N", "N", "Al", "Al", "Al", "Al", "N", "N", "N", "N", "Al", "Al", "Al", "Al", "N", "N", "N", "N", "Al", "Al", "Al", "Al", "Au", "Au", "Au", "Au", "Be", "Be", "Be", "Be", "Au", "Au", "Au", "Be", "Au", "Be", "Be", "Be", "Au", "Au", "Au", "Be", "Au", "Be", "Be", "Be", "Au", "Au", "Au", "Be", "Au"], "cartesian_positions_angstrom": [[-0.901, 2.46, -15.154], [1.417, 3.395, -15.188], [-0.535, 4.922, -15.175], [4.621, 0.751, -13.484], [1.438, 0.994, -13.473], [3.232, 3.612, -13.477], [0.005, 3.596, -13.293], [-0.001, -0.013, -11.891], [3.033, 0.125, -11.836], [4.596, 2.577, -11.839], [1.691, 2.691, -11.836], [6.212, -0.001, -10.267], [3.082, 0.014, -10.235], [4.661, 2.664, -10.236], [1.576, 2.704, -10.234], [-1.563, 4.47, -9.673], [1.546, 4.499, -9.674], [0.017, 1.79, -9.675], [3.107, 1.795, -9.626], [-1.556, 4.478, -7.768], [1.55, 4.489, -7.768], [0.006, 1.792, -7.769], [3.106, 1.794, -7.742], [6.212, -0.0, -7.174], [-0.004, 5.376, -7.169], [1.552, 2.696, -7.17], [-1.547, 2.688, -7.169], [0.0, -0.0, -5.273], [-1.55, 2.689, -5.27], [3.104, -0.002, -5.27], [1.552, 2.692, -5.271], [1.553, 4.484, -4.679], [3.106, 1.793, -4.682], [-1.554, 4.482, -4.679], [0.001, 1.793, -4.679], [1.553, 4.483, -2.781], [3.106, 1.793, -2.781], [-1.553, 4.483, -2.781], [0.0, 1.793, -2.781], [0.0, 0.0, -2.193], [-1.553, 2.69, -2.193], [3.106, 0.0, -2.193], [1.553, 2.69, -2.193], [0.0, 0.0, -0.294], [-1.553, 2.69, -0.294], [3.106, 0.0, -0.294], [1.553, 2.69, -0.294], [1.553, 4.483, 0.294], [3.106, 1.793, 0.294], [-1.553, 4.483, 0.294], [0.0, 1.793, 0.294], [1.553, 4.483, 2.193], [3.106, 1.793, 2.193], [-1.553, 4.483, 2.193], [0.0, 1.793, 2.193], [0.0, 0.0, 2.781], [-1.553, 2.69, 2.781], [3.106, 0.0, 2.781], [1.553, 2.69, 2.781], [-0.001, 0.001, 4.682], [-1.555, 2.69, 4.678], [3.105, 0.002, 4.678], [1.553, 2.69, 4.678], [1.55, 4.482, 5.269], [3.105, 1.794, 5.274], [-1.551, 4.482, 5.27], [-0.001, 1.797, 5.27], [-1.549, 4.481, 7.167], [1.547, 4.481, 7.166], [-0.001, 1.801, 7.168], [3.105, 1.794, 7.178], [-0.002, 0.001, 7.735], [-1.554, 2.692, 7.771], [-0.001, 5.38, 7.769], [1.552, 2.691, 7.77], [6.209, 0.002, 9.612], [-1.554, 2.694, 9.682], [-0.001, 5.378, 9.678], [1.551, 2.692, 9.681], [-0.004, 1.77, 10.287], [-1.576, 4.503, 10.287], [1.575, 4.495, 10.287], [3.105, 1.792, 10.327], [4.694, 0.797, 12.563], [1.451, 0.919, 12.562], [3.189, 3.684, 12.576], [0.008, 3.584, 12.64], [3.1, 1.796, 14.165], [-0.569, 4.907, 14.513], [1.418, 3.414, 14.517], [-0.875, 2.459, 14.521], [1.091, 1.216, 15.421], [3.598, 3.819, 15.442], [4.602, 0.35, 15.422], [3.093, 1.782, 16.592], [-0.004, 3.591, 16.621], [-0.57, 1.314, 17.415], [-1.72, 5.215, 17.413], [2.24, 4.264, 17.433], [4.167, 3.032, 18.501], [1.502, 2.125, 18.499], [3.612, 0.258, 18.498], [-0.018, 3.573, 19.656], [6.207, 0.027, 19.474], [2.478, 3.096, 20.5], [4.5, 1.702, 20.513], [2.286, 0.666, 20.519], [1.132, 4.886, 21.439], [-1.719, 3.977, 21.482], [0.51, 1.955, 21.488], [6.168, 0.022, 22.932], [3.094, 1.818, 22.687]]}}], "run_times": ["structure search with the learned potential PET-MAD (112 atoms): 771 s on 16 vCPUs (AMD EPYC).", "r²SCAN relaxation in our DFT code (112 atoms): 428 s on 16 vCPUs (Intel Xeon).", "r²SCAN single point in our DFT code (112 atoms): 518 s on 16 vCPUs (Intel Xeon)."]}